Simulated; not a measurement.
{"formula": "CrPO4", "space_group": "Imma", "property": "vacancy", "of": {"defect": "O vacancy", "site": ["O", "16j", 0.224, 0.1362, 0.5557], "charge": 0}, "method": {"name": "r²SCAN+U (U = 1 eV on Cr) supercell, relaxed in a fixed cell", "program": "dft", "known_error": ""}, "notes": ["It is in an antiferromagnetic supercell of 144 atoms that repeats every 12.2 Å.", "With a U, the energy of elemental O has a shift that is fitted to measured formation enthalpies.", "In the compound the chemical potential of O is at most its element's, and wherever it is lower, the vacancy costs less by as much.", "Only the neutral defect was calculated, though in a crystal with a gap a charged one may cost less.", "An element's sites are numbered in the order in which the structure lists them.", "The remaining notes are on the crystal's structure and ground state.", "In our tests on oxides, the gap in r²SCAN with a U missed measured ones by 0.5 eV on average, and was about as often too wide as too narrow.", "r²SCAN+U can choose the wrong magnetic order, or give one to a crystal that really has none."], "caution": "Some of these results are doubtful; see the notes after them.", "values": {"formation_energy_with_its_atom_put_in_its_element_eV": 4.72, "element_as": "O₂'s fitted energy", "change_of_net_moment_muB": 0.0}, "structure": {"cell": {"a": 10.451, "b": 12.935, "c": 6.316}, "sites": [["Cr", "4a", 0, 0, 0], ["Cr", "8g", 0.25, 0.1343, 0.25], ["P", "4e", 0, 0.25, 0.0823], ["P", "8g", 0.25, 0.5732, 0.25], ["O", "8h", 0, 0.1506, 0.9563], ["O", "8i", 0.1223, 0.25, 0.2271], ["O", "16j", 0.1389, 0.0096, 0.2151], ["O", "16j", 0.224, 0.1362, 0.5557]], "relaxed_in": "r²SCAN+U (U = 1 eV on Cr)", "starting_structure": "a measured one from the Crystallography Open Database"}, "ground_state": {"method": "r²SCAN+U", "program": "dft", "energy_above_hull_meV_per_atom": 0, "magnetic_order": "antiferromagnetic"}, "notes_on_the_results": {"notes": ["Of the sites that DFT relaxed, the cheapest is O4.", "Relaxing moves the nearest atom, P, by 0.18 Å inwards.", "The crystal's gap in r²SCAN+U is 2.91 eV, and the vacancy leaves 1.0 empty states in it, about 2.4 eV above the valence band. Its filled levels lie up to about 0.2 eV above the valence band, so any electrons that it frees lie there or lower.", "Taken as a simple anion's, the vacancy frees two electrons. A U can hold them on single atoms, so relaxations were started with them on chosen atoms, and with none chosen. In the lowest, no single atom with a U takes up much of them. Every start ended in that state. Other placements may be lower.", "A learned potential (PET-OMat) gave DFT its first guesses, and found no other low minimum by pushing the atoms around this vacancy. Also relaxed: O1, 0.20 eV higher (its largest move is P's 0.15 Å); O3, 0.71 eV higher (its largest move is O's 0.16 Å); O2, 0.81 eV higher (its largest move is P's 0.24 Å)."]}, "run_times": {"this_property": ["Choice of a supercell: 2 s on 16 vCPUs (AMD EPYC).", "The learned potential PET-OMat, relaxations of a supercell with a vacancy (143 atoms, 4 defect positions): 2.3 min on 16 vCPUs (AMD EPYC).", "r²SCAN+U relaxation in a fixed cell, 13 runs (4 k-points, spin-polarised): from 79 s (143 atoms, 6 steps) to 4.5 min (143 atoms, 7 steps) on 16 vCPUs (Intel Xeon), summing to 36 min.", "r²SCAN+U single point, 3 runs (spin-polarised): from 17 s (72 atoms, 8 k-points) to 8.4 min (143 atoms, 16 k-points) on 16 vCPUs (Intel Xeon), summing to 9.3 min.", "Together these used 13 vCPU-hours.", "Its runs, timed or not, include those on the perfect crystal, but not any shared ones behind its element's energy."]}}